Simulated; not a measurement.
{"formula": "Li2HPO3·H2O", "space_group": "P2_1/c", "property": "point defect", "of": {"defect": "N on O's site", "site": ["O", "4e", 0.2623, 0.1378, 0.2473]}, "method": {"name": "HSE06 supercell at one k-point, with the atoms held where r²SCAN+rVV10 left them after a search in PBEsol, and corrected for its size", "program": "VASP 6.6.1, with our DFT code for the band gap and the permittivities, and pydefect 0.10.1 for the correction"}, "notes": ["Charges from +1 to −1 were calculated, in a supercell of 160 atoms whose images lie 10.0 Å apart. There, at one mean-value k-point, away from Γ, VASP relaxed twelve defect structures with PBEsol, and then, with r²SCAN+rVV10, the best at each charge that the defect held. A relaxation stops, often at its first step in the second functional, once it is predicted to gain under 4 meV more in the first or 8 meV in the second, and that gain is counted. One that runs out of steps may have up to 50 meV left. The size correction (after Kumagai and Oba) uses a static permittivity of 4.0 to 5.9 by axis. Of three sites it is on the one that is lowest at a charge of −1, by 0.98 and 1.74 eV in PBEsol. Its other charges were started only there, and on another site its levels may differ. Of the eight sites that O has, only three were calculated.", "The remaining notes are on the crystal's structure and ground state.", "The gap in r²SCAN+rVV10 is typically 20 to 30% too narrow, by our tests."], "caution": "Some of these results are doubtful; see the notes after them.", "structure": {"cell": {"a": 4.985, "b": 8.975, "c": 16.646, "beta": 93.41}, "sites": [["Li", "4e", 0.1771, 0.1478, 0.0468], ["Li", "4e", 0.1887, 0.6796, 0.6114], ["Li", "4e", 0.3047, 0.6686, 0.9461], ["Li", "4e", 0.3069, 0.1569, 0.4399], ["H", "4e", 0.0755, 0.7358, 0.2511], ["H", "4e", 0.2271, 0.0111, 0.8078], ["H", "4e", 0.2271, 0.0632, 0.288], ["H", "4e", 0.3062, 0.0225, 0.6818], ["H", "4e", 0.2884, 0.0802, 0.1984], ["H", "4e", 0.3886, 0.7341, 0.2426], ["P", "4e", 0.2002, 0.0113, 0.602], ["P", "4e", 0.3023, 0.0019, 0.8905], ["O", "4e", 0.1054, 0.5066, 0.8952], ["O", "4e", 0.18, 0.6394, 0.4222], ["O", "4e", 0.185, 0.1425, 0.9276], ["O", "4e", 0.2238, 0.7112, 0.7281], ["O", "4e", 0.2623, 0.1378, 0.2473], ["O", "4e", 0.3021, 0.1481, 0.5581], ["O", "4e", 0.3106, 0.6331, 0.0671], ["O", "4e", 0.3907, 0.0002, 0.1028]], "relaxed_in": "r²SCAN+rVV10", "starting_structure": "a calculated one from the Materials Project"}, "values": {"host_band_gap_eV": 7.91, "stable_charges": [1, -1], "transition_levels": [{"charges": "+1/-1", "above_valence_band_eV": 4.5, "below_conduction_band_eV": 3.41}]}, "ground_state": {"method": "r²SCAN+rVV10", "program": "our DFT code", "energy_above_hull_meV_per_atom": 18, "magnetic_order": "none"}, "notes_on_the_results": {"notes": ["VASP then ran HSE06 on three of the defect's structures and on the perfect cell, with the atoms held. Those are the states that were stable in r²SCAN or might become so, and the hybrid hasn't tested any other charge. The valence-band top is the perfect cell's highest level, moved by r²SCAN's step from its k-point to the true top, and the gap of 7.9 eV is HSE06's by our DFT code.", "As the Fermi level rises through the gap, the defect's charge goes from +1 to −1. (+1/−1) lies 4.50 eV above the valence-band top and 3.41 eV below the conduction-band bottom. It takes more than one electron at once (negative U), and there the charge 0 lies 2.06 eV higher.", "Counting from the valence-band top, the study from r²SCAN+rVV10's energies, in the same gap, has (+1/−1) at 4.25 eV.", "At a charge of −1, it has 4 H at 1.03 to 1.19 Å, where O had 2 H at 0.98 Å, and lies 0.4 Å off the site, and 3 H atoms have moved 0.9 to 1.0 Å off their sites. At a charge of +1, it has 3 H at 1.04 Å, where O had 2 H at 0.98 Å, and lies 2.5 Å off the site, and one H atom has moved 2.9 Å away from the defect's site.", "At a charge of +1 at least one starting structure didn't settle, or rearranged the whole cell, and is left out.", "At a charge of +1 it has moved so far that it is really an interstitial beside a vacancy. Only the nearest neighbours are listed, so longer bonds may be left out.", "HSE06 often makes so wide a gap too narrow, by a few tenths of an eV or, in the widest, by over 2 eV, so levels may lie further from one edge or both than is given, and one just inside the true gap may be missed."], "on_the_method": {"known_error": "Only two deep acceptors' levels were checked, which were 0.06 and 0.13 eV deeper than measured."}}, "run_times": {"this_property": ["Our DFT code, r²SCAN single point, 2 runs (80 atoms): 9 s (16 k-points) and 26 s (60 k-points) on 16 vCPUs (AMD EPYC).", "Our DFT code, r²SCAN single point with band energies, 3 runs (80 atoms): from 11 s (16 k-points, bands at 5 k-points) to 33 s (16 k-points, bands at 44 k-points) on 16 vCPUs (AMD EPYC), summing to 57 s.", "Our DFT code, HSE06 single point with band energies (80 atoms, 8 k-points, bands at 2 k-points): 3.5 min on 32 vCPUs (AMD EPYC).", "Our DFT code, r²SCAN DFPT Γ-point phonons, permittivity and Born charges with their ground state (80 atoms, 16 k-points, further k-points of its own for the field's response): 4.7 min on 16 vCPUs (AMD EPYC).", "pydefect, finite-size charge corrections, 17 runs: 2 to 4 s each on 4 vCPUs, summing to 52 s.", "Its runs, timed or not, include those on the perfect crystal, and the semilocal search for the defect's structures."]}}